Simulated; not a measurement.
{"formula": "NbBS", "space_group": "P-3m1", "property": "band gap", "method": {"name": "HSE06, without phonons or spin–orbit coupling", "program": "dft", "known_error": "In our tests HSE06 closed several narrow gaps, of up to 0.3 eV, and an optical one of 0.75 eV. A zero can also be false where the real crystal has a lower symmetry."}, "notes": ["The calculation keeps the crystal's symmetry, so it could miss a gap that needs orbitals or charges to order, or atoms to pair."], "caution": "The crystal's structure or ground state is in some doubt; see the notes after the results.", "structure": {"cell": {"a": 3.202, "c": 9.526}, "sites": [["Nb", "2c", 0, 0, 0.1665], ["B", "2d", "1/3", "2/3", 0.0007], ["S", "2d", "1/3", "2/3", 0.6621]], "relaxed_in": "r²SCAN+rVV10", "starting_structure": "a calculated one from the Alexandria database"}, "values": {"band_gap_eV": 0.0}, "ground_state": {"method": "r²SCAN+rVV10", "program": "dft", "energy_above_hull_meV_per_atom": 18, "band_gap_eV": 0.0, "magnetic_order": "none"}, "notes_on_the_results": {"notes": ["The remaining notes are on the crystal's structure and ground state.", "The crystal's relaxation began in space group C2/m with 6 atoms in the primitive cell, and ended within 0.03 Å of the higher symmetry of space group P-3m1.", "The crystal lies 18 meV per atom above another structure of this formula, one from our own calculations in space group R3m."]}, "run_times": {"this_property": ["HSE06 single point with band energies (6 atoms, 225 k-points, bands at 6 k-points): 16 s on 16 vCPUs (AMD EPYC).", "HSE06 single point (6 atoms, 225 k-points): 11 s on 16 vCPUs (AMD EPYC).", "Together these used 7.2 vCPU-minutes."]}}